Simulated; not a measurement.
{"title": "A matched pair for the selective deposition of HfO₂: HfCp₂Me₂, with no inhibitor, on TiN(100) and on SiO₂", "precursor": "HfCp₂Me₂ [bis(cyclopentadienyl)dimethylhafnium]", "series": ["Selective deposition: HfCp₂Me₂ [bis(cyclopentadienyl)dimethylhafnium], with no inhibitor, on two surfaces. The first is each member in turn, and the second is amorphous SiO₂ with 4.1 OH per nm²", "Selective deposition: each precursor, with no inhibitor, on two surfaces. The first is bare TiN(100), and the second is amorphous SiO₂ with 4.1 OH per nm²"], "method": "Plane-wave PAW DFT, on periodic slabs. Learned potentials quenched any glass and proposed the poses and paths, and r²SCAN+rVV10 refined the lowest, so it gives the structures, bond lengths and charges. The other functionals' energies are single points on those structures, with hybrids only where the slab has a gap. A lower pose or path may exist, and only a few sorts of first reaction were searched.", "known_errors": "Such calculations failed our test of whether they predict a measured selectivity. A kinetic rule, which we fixed beforehand, turned their energies into a call of growth on one surface, on the other, or with no selectivity. It was right for 22 of 50 published cases (44%), where always saying “no selectivity” is right for 25. Of the 25 selective cases it got 6 and had 3 backwards, and it called 9 of the other 25 selective. Where all the functionals agreed it was right for 19 of 38. On 24 further cases it got 11, as does that same guess. This tests the slabs, the energies and that rule together, and says nothing of any one energy's accuracy. The simpler comparisons of rates that are given here weren't tested themselves, and neither they nor the methods' agreement should be read as a forecast of whether or where a film grows. Each surface is one small, ideal patch, which is taken to stay as it is. A rate is that of the most reactive site that was found, however scarce, so a face with few such sites can seem as reactive as one with many. Steps, grain boundaries, dirt, later reactions, the precursor's decomposition in the gas and the growth of nuclei are left out, so a ratio of first steps' rates isn't a film's selectivity. This method's transition states missed our check against measurements: r²SCAN+rVV10 put 18 of 19, mostly of small molecules on silicon and metals, lower against the gas than experiments do, and was off by 0.38 eV on average (76% of their mean size, or 3.7 decades in a rate at 250 °C), and rev-vdW-DF2 by 0.30 eV (59%). A second check judged r²SCAN+rVV10's mean errors by pass marks that we fixed beforehand. Its measurements are mostly of small molecules, and its desorptions mostly of weakly bound ones, near 200 K. The 55 free-energy barriers to desorption from metals were 22% off, mostly too high, which passes, but is no better than guessing one value for all (rev-vdW-DF2 was 30% off, mostly too low, and misses). Without Au and Ag r²SCAN+rVV10's error is 32%, which would miss. The 31 on bare oxides and graphite were 18% off, which passes (rev-vdW-DF2 was 29% off, and misses). The 20 prefactors of desorption were 1.5 decades off, mostly too high, which only just passes, but is no better than guessing one value for all. The 16 free-energy barriers to a first reaction on metals were 26% off, mostly too low, which misses (rev-vdW-DF2 was 26% off, mostly too low, and misses). The 14 free-energy barriers to a layer's decomposition on metals were 51% off, mostly too high, which misses, and is no better than guessing one value for all (rev-vdW-DF2 was 50% off, and misses). The worst was four times too high, in a perfect layer that left its fragments no free site, and 3 more layers gave no value. The 10 chances that a precursor reacts at a collision were 4.2 decades off, too high in 8, which misses, and is no better than guessing one value for all (rev-vdW-DF2 was 4.0 decades off, too high in 8, and misses). About half of those references are our estimates from the dose that saturates a face, whereas the calculation is for its best site. The 12 chances that H₂ or CH₄ reacts at a collision with a metal were 1.6 decades off, too high in 12, which passes (rev-vdW-DF2 was 1.0 decades off, too high in 10, and passes). The 43 full layers' densities were 27% off, which misses. On metals the outcome was right for 42 of 43 molecules that react on heating, and 18 of 27 that leave whole, which misses. Another 5 of its slowest cases hadn't ended. No rate was checked for a precursor of Mo, Ru or Hf, on a native oxide, or for any precursor on a layer. The SiO₂ slab isn't in its lowest form. The values here count from the slab as it was prepared, unless they say otherwise.", "definitions": "Energies are electronic ones, in eV, with no zero-point term. A binding energy, a top and a reaction energy count from the surface and the molecule apart, and are negative where they lie lower. A reaction's top is its highest saddle, or what stands in for one, and its products may lie higher still. Its barrier is that top above the whole molecule's bound state, as it's given. No barrier was searched between that state and the gas or a path's start, so the desorption barrier is taken as the binding's size. A reaction's values are those of the site where its path was followed, and its product may lie lower at another. A table of the fastest reaction's rates takes each method's own fastest at each temperature. A star marks what is bound to the surface, and ·H a molecule or ligand that has taken up a hydrogen.", "rates": {"about": "Rates are by transition-state theory, from each named method's energies on r²SCAN+rVV10's structures, with a value for each temperature. The spread is the range of the methods' logarithms. rev-vdW-DF2 and optB88-vdW are close kin, so their agreement shows little. Gases are ideal, with their translation, rigid rotation, symmetry number and spin. Calculated vibrations are r²SCAN+rVV10's harmonic ones, of the whole molecule and of the surface's light atoms that it engages. A small imaginary one counts as real, and any under 50 cm⁻¹ is raised to that. Estimated vibrations come from a rule of ours, which turns a gas's rigid motions into soft vibrations and is fitted to calculated ones, so their prefactors are only typical ones. On 919 calculated states, most of them outside that fit, it misses the free energy's thermal part by 12% on average (about 13-fold in a rate at 280 °C), and by far more with bulky ligands, so it's shifted to match a like calculated state where there is one. Every site is taken to cover 0.2 nm², to match the calculated one, to ignore its neighbours and to trap each molecule that strikes it while it's empty. Desorption follows from that by detailed balance. “At once” marks a constant over kT/h, about 10¹³ s⁻¹, where this theory fails and no spread is given. A reaction's rate is how fast an unreacted site is converted for good, if that were its only reaction. A product can fall back until its by-product leaves, or until a further step uses it up, which is assumed to take a second. Only the time that a site spends unreacted is counted, so a rate can exceed that step's. The rate includes the wait for a molecule, so it can't exceed the collisions, and methods that all reach that limit may still differ on the barrier. Tunnelling, other conformers and a weakly bound molecule's free gliding are left out, so the spread isn't the whole error. These are single steps on an ideal face, and not rates of growth.", "celsius": [150, 250, 350], "pressures_Pa": {"precursor": 10}}, "surfaces": {"TiN(100)": {"is": "bare TiN(100)", "work_function_eV": {"r²SCAN+rVV10": 2.79}}, "SiO₂": {"is": "amorphous SiO₂ with 4.1 OH per nm²", "note": "This is one patch of 1.5 nm² of one glass, whose sites differ from each other and from other patches'. It has strained small rings, and hollows about 5 Å deep.", "slab's_band_edges_from_the_vacuum_eV": {"r²SCAN+rVV10": {"highest_filled": -8.15, "lowest_empty": -1.93}, "HSE06-D3(BJ)": {"highest_filled": -9.09, "lowest_empty": -1.75}}}}, "precursor_on_the_clean_surfaces": {"SiO₂": {"cell": "1.45 nm², 101 atoms before the gas, 1×1 k-points and 540 eV", "whole_molecule": {"held_by": "no bond or hydrogen bond, going by distances", "shortest_distances_Å": {"its C to the face's H": 2.1}, "bader_charge_of_the_bound_molecule_e": 0.06, "binding_energy_eV": {"r²SCAN+rVV10": -1.2, "rev-vdW-DF2": -1.09, "optB88-vdW": -1.44, "HSE06-D3(BJ)": -1.35, "ωB97M-V": -1.3, "spread": "0.35 eV (29%)"}, "vibrations": "calculated", "desorption": {"log10_prefactor_per_second_at_250_C": 18.1, "log10_rate_constant_per_second": {"r²SCAN+rVV10": [5.3, 7.8, 9.4], "rev-vdW-DF2": [6.6, 8.9, 10.3], "optB88-vdW": [2.4, 5.5, 7.5], "HSE06-D3(BJ)": [3.4, 6.3, 8.2], "ωB97M-V": [4.1, 6.8, 8.6], "spread": [4.2, 3.4, 2.8]}}}, "fastest_reaction_by_r²SCAN+rVV10_at_250_C": {"equation": "O–H* + HfCp₂Me₂ → O–Hf(C₅H₅)₂Me* + CH₄", "doubts": ["Some of these results are doubtful; see the notes after them."], "sort": "exchange of its Me with the face's O–H", "lengths_at_its_top_Å": {"O–H, parting": 1.31, "Hf–C, parting": 2.43, "H–C, forming": 1.32, "Hf–O, forming": 3.58}, "barrier_eV": {"r²SCAN+rVV10": 0.46, "rev-vdW-DF2": 0.36, "optB88-vdW": 0.38, "HSE06-D3(BJ)": 0.51, "ωB97M-V": 0.64, "spread": "0.28 eV (61%)"}, "top_eV": {"r²SCAN+rVV10": -0.74, "rev-vdW-DF2": -0.72, "optB88-vdW": -1.05, "HSE06-D3(BJ)": -0.84, "ωB97M-V": -0.66, "spread": "0.39 eV (53%)"}, "reaction_energy_with_the_by_product_in_the_gas_eV": {"r²SCAN+rVV10": -2.51, "rev-vdW-DF2": -2.42, "optB88-vdW": -2.74, "HSE06-D3(BJ)": -2.58, "ωB97M-V": -2.59, "spread": "0.32 eV (13%)"}, "desorption_barrier_of_the_by_product_eV": {"r²SCAN+rVV10": 0.16, "rev-vdW-DF2": 0.15, "optB88-vdW": 0.22, "HSE06-D3(BJ)": 0.18, "ωB97M-V": 0.18, "spread": "0.07 eV (44%)"}, "vibrations": "calculated", "log10_prefactor_per_second_at_250_C": 12.4, "notes_on_the_results": {"doubts": ["Another proposed path, which might be lower, came to nothing in DFT."]}}, "log10_rate_of_the_fastest_reaction_per_site_per_second": {"r²SCAN+rVV10": [4.1, 4.1, 3.7], "rev-vdW-DF2": [4.1, 4.0, 3.7], "optB88-vdW": [4.1, 4.1, 4.1], "HSE06-D3(BJ)": [4.1, 4.1, 4.0], "ωB97M-V": [4.1, 3.9, 3.3], "spread": [0.0, 0.2, 0.8]}, "other_reactions": [{"equation": "O–H* + HfCp₂Me₂ → O–Hf(C₅H₅)Me₂* + CpH", "doubts": ["Some of these results are doubtful; see the notes after them."], "r²SCAN+rVV10": {"top_eV": 0.36, "reaction_energy_with_the_by_product_in_the_gas_eV": -0.49}, "notes_on_the_results": {"doubts": ["Its saddle is very loose, or another motion's."]}}]}}, "comparison": {"about": "These are calculated steps on ideal slabs, and no forecast of whether or where a film grows, even where the methods agree. A rule that we built on such steps called 22 of 50 published cases of selective deposition rightly (44%), where always saying “no selectivity” gets 25. What follows comes from the same states as the rates above. The precursor's uptake is how often an empty site gains it for at least a second. Where the bound molecule stays that long, every collision is assumed to count, less any that a calculated saddle before that state turns back. Otherwise it's the collisions times the chance of its likeliest reaction that leaves its central atom there. It has a range where a product can fall back or carry that atom off, or where the whole molecule, if it ignored its neighbours, would fill most sites but leaves within a second, as the further step that uses that state up takes a second or no time. Where r²SCAN+rVV10 has a by-product leave within that second, its calculated exit is the further step, and gives no range.", "log10_of_the_precursor's_uptake_on_TiN(100)_over_that_on_SiO₂": {"r²SCAN+rVV10": ["-10.2 to -5.5", "-9.4 to -5.5", "-8.5 to -5.2"], "rev-vdW-DF2": ["-12.8 to -8.6", "-11.5 to -8.0", "-10.2 to -7.2"], "optB88-vdW": ["-10.1 to -7.1", "-9.3 to -6.8", "-8.7 to -6.6"], "spread": [3.1, 2.5, 2.0]}, "at_250_C": "By r²SCAN+rVV10, on TiN(100) the precursor is taken up by reacting (HfCp₂Me₂ → Hf(C₅H₅)Me₂* + C₅H₅*), at about 10^-5 s⁻¹, or at about 10^-1 s⁻¹ if the product of another path (HfCp₂Me₂ → C₁₂H₁₅Hf* + H*, by C–H scission, with the H going to the face's N), which can fall back, is used up at once. On SiO₂ the precursor is taken up by reacting (O–H* + HfCp₂Me₂ → O–Hf(C₅H₅)₂Me* + CH₄), at about 10^4 s⁻¹. Its calculated uptake is at least tenfold faster on SiO₂ by all 3 methods."}, "run_times": {"about": "Measured hours of all the calculations that this pair draws on, most of which other records share. A card is a GPU.", "programs": ["dft", "dft", "PET-MAD-S 1.6.0", "simple-dftd3 1.7"], "r²SCAN+rVV10": {"core_hours": 1378.09, "card_hours": 0.28}, "rev-vdW-DF2": {"core_hours": 43.06}, "optB88-vdW": {"core_hours": 38.87}, "HSE06-D3(BJ)": {"core_hours": 0.16, "card_hours": 0.07}, "ωB97M-V": {"core_hours": 0.46, "card_hours": 0.15}, "searches, and other runs": {"core_hours": 245.63, "card_hours": 0.07}}}